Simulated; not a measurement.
{"formula": "Y3FeSi3", "space_group": "C2/m", "property": "relaxed structure and formation energy", "method": {"name": "r²SCAN", "program": "dft", "known_error": "On magnetic metals in our tests, it missed measured formation enthalpies by 0.08 eV per atom and volumes by 2% on average. Its competing phases and elements may have used any of our builds. Put on one zero, their energies agreed within 0.13 meV per atom in nine of ten, but about one magnetic run in fifty ended in another state."}, "notes": ["A learned potential took the relaxation's first steps, and DFT finished it. No distortion of lower symmetry was looked for, except any that an order of spins or orbitals brings, so the crystal may be unstable against one.", "The hull is built from a list of measured and predicted phases of these elements, in the same method. Most of those were relaxed by a learned potential and then loosely by DFT, which in a few left the potential's cell as it was.", "In our tests the cohesive energies of 22 transition metals missed by 0.4 eV per atom on average, and a compound carries its elements' errors in proportion.", "The states at the Fermi level are averaged over about 0.1 eV.", "A label such as Y1 counts that element's sites, in the structure's order.", "The formation energy is relative to hcp Y (ferromagnetic in r²SCAN, unlike the real metal; the moments lower that metal by about 40 meV per Y atom), ferromagnetic bcc Fe and diamond Si.", "Our list of phases has no other structure of this formula, so none was compared.", "r²SCAN puts the magnetic metals Cr, Fe and Co too low in energy beside many of their compounds, so one that has been made can seem unstable, most of all where that element is among its competing phases. In our tests, the formation energies of CoSb, Co₂P, Zr₂Co, HfCo₂, FeGe, FeSi and Cr₃Si lay about 0.1 to 0.2 eV per atom above measured ones, but those of Pt's alloys with Cr or Fe (CrPt₃, FePt, FePt₃ and Fe₃Pt) lay about as far below.", "r²SCAN can give a metal moments that are too large, or that the real one lacks, and can choose the wrong order."], "caution": "Some of these results are doubtful; see the notes after them.", "structure": {"cell": {"a": 10.549, "b": 4.2, "c": 13.608, "beta": 110.87}, "sites": [["Y", "4i", 0.0253, 0, 0.3787], ["Y", "4i", 0.1021, 0, 0.9212], ["Y", "4i", 0.2471, 0, 0.2273], ["Fe", "4i", 0.2553, 0, 0.59], ["Si", "4i", 0.359, 0, 0.4565], ["Si", "4i", 0.3877, 0, 0.9245], ["Si", "4i", 0.4499, 0, 0.7628]], "relaxed_in": "r²SCAN", "before_relaxation": {"source": "a calculated one from the Alexandria database", "space_group": "C2/m", "cell": {"a": 10.553, "b": 4.163, "c": 13.525, "beta": 111.26}, "sites": [["Y", "4i", 0.0238, 0, 0.3796], ["Y", "4i", 0.1015, 0, 0.9194], ["Y", "4i", 0.2481, 0, 0.2293], ["Fe", "4i", 0.2539, 0, 0.5842], ["Si", "4i", 0.3525, 0, 0.456], ["Si", "4i", 0.3874, 0, 0.9244], ["Si", "4i", 0.4434, 0, 0.7574]]}}, "values": {"formation_energy_eV_per_atom": -0.754, "energy_above_hull_meV_per_atom": 18, "cohesive_energy_eV_per_atom": 5.19, "band_gap_eV": 0.0, "states_at_fermi_level_per_eV_per_atom": 0.49, "unenhanced_sommerfeld_coefficient_mJ_per_K2_per_mol_of_atoms": 1.16, "density_g_per_cm3": 4.8, "volume_Å3_per_atom": 20.12, "magnetic_order": "antiferromagnetic", "kind_of_order_is_decided_in_this_method": true, "net_moment_μB_per_formula_unit": 0.0, "dimensions_of_bonding": 3, "is_polar": false, "nearest_neighbours_Å": {"Fe–Si": 2.39, "Si–Si": 2.51, "Y–Si": 2.91}, "neighbours": {"Y1": "7 Si at 2.92 to 3.29 Å, 4 Fe (1 at 3.03, 2 at 3.04 and 1 at 3.14 Å) and 4 Y (1 at 3.53, 2 at 3.60 and 1 at 3.63 Å)", "Y2": "7 Si at 2.94 to 3.10 Å and 7 Y at 3.51 to 3.81 Å", "Y3": "6 Si at 2.91 to 3.15 Å, 2 Fe at 3.26 Å and 6 Y at 3.51 to 3.65 Å", "Fe": "4 Si (2 at 2.39, 1 at 2.43 and 1 at 2.51 Å), 6 Y at 3.03 to 3.26 Å and 2 Fe at 3.20 Å", "Si1": "3 Fe (2 at 2.39 and 1 at 2.43 Å), 1 Si at 2.78 Å and 6 Y at 2.91 to 3.29 Å", "Si2": "2 Si at 2.51 and 2.52 Å (105° apart) and 7 Y at 2.93 to 3.10 Å", "Si3": "1 Si at 2.51 Å, 1 Fe at 2.51 Å (Si–Si–Fe 116°) and 7 Y at 2.92 to 3.15 Å"}, "lowest_mixture_of_other_formulas": [{"formula": "YSi", "space_group": "Cmcm", "share_of_atoms": 0.857, "formation_energy_eV_per_atom": -0.9, "structure_is_from": "the Materials Project"}, {"formula": "Fe", "share_of_atoms": 0.143}], "energy_above_that_mixture_meV_per_atom": 18}, "notes_on_the_results": {"notes": ["The relaxed crystal is itself among the listed phases, one built by analogy with a form of Er₃FeSi₃.", "In its magnetic order, a distortion shifts atoms by up to 0.02 Å, which is averaged out in the structure that is given."]}, "run_times": {"relaxation_and_ground_state": ["The learned potential PET-OMat, first guess at the structure, which DFT may not use (14 atoms): 8 s on 4 vCPUs (AMD EPYC).", "r²SCAN single point (14 atoms, 36 k-points, spin-polarised): 20 s on 4 vCPUs (AMD EPYC).", "r²SCAN single point, 24 runs: from 8 s (14 atoms, 200 k-points, light settings) to 2.4 min (56 atoms, 96 k-points, spin-polarised) on 16 vCPUs, summing to 19 min.", "r²SCAN relaxation, 6 runs (spin-polarised): from 35 s (14 atoms, 144 k-points, 8 steps) to 1.8 min (56 atoms, 36 k-points, 6 steps) on 16 vCPUs (AMD EPYC), summing to 6.7 min.", "r²SCAN single point with band energies (28 atoms, 192 k-points, bands at 196 k-points, spin-polarised): 3.4 min on 16 vCPUs (AMD EPYC).", "Together these used 7.7 vCPU-hours."]}}